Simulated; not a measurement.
{"formula": "Mg4Al3", "space_group": "P6/mmm", "property": "plasma frequency and Fermi velocity", "method": {"name": "r²SCAN", "program": "The DFT code and BoltzTraP2 26.3.1", "known_error": "In our tests on 28 metals, its plasma frequencies missed the measured ones by 13% in the median and were mostly too high, most of all in the magnets Fe and FeSn, at 1.7 and 2.6 times the measured."}, "notes": ["BoltzTraP2 interpolated the bands from 732 irreducible k-points. The sums over the Fermi surface are at 300 K, without spin–orbit coupling. The plasma frequency is Drude's, unscreened. All electrons are taken to have one mean free path λ, which isn't calculated. Correlations that make electrons heavier are left out."], "structure": {"cell": {"a": 5.367, "c": 5.58}, "sites": [["Mg", "2c", "1/3", "2/3", 0], ["Mg", "2e", 0, 0, 0.2481], ["Al", "3g", 0.5, 0, 0.5]], "relaxed_in": "r²SCAN", "starting_structure": "a calculated one from the Alexandria database"}, "values": {"plasma_frequency_eV": 7.88, "rms_fermi_velocity_1e5_m_per_s": 10.7, "resistivity_times_mean_free_path_1e-16_ohm_m2": 8.78, "lowest_plasma_frequency_eV": 7.24, "highest_plasma_frequency_eV": 8.19, "resistivity_times_mean_free_path_along_best_axis_1e-16_ohm_m2": 8.3, "resistivity_times_mean_free_path_along_worst_axis_1e-16_ohm_m2": 9.94}, "ground_state": {"method": "r²SCAN", "program": "dft", "energy_above_hull_meV_per_atom": 39, "magnetic_order": "none"}, "notes_on_the_results": {"notes": ["The plasma frequency is 8.19 eV in the ab plane and 7.24 along c, with a root mean square of 7.88. On their own k-mesh, these sums have 0.41 states per eV and atom at the Fermi level.", "The resistivity times λ is 8.30 × 10⁻¹⁶ Ω m² in the ab plane and 9.94 along c, with a harmonic mean of 8.78."]}, "run_times": {"this_property": ["r²SCAN single point with band energies, 2 runs (7 atoms, 448 k-points): 8 s (bands at 60 k-points) and 8 s (bands at 133 k-points) on 4 vCPUs (AMD EPYC).", "r²SCAN single point with band energies, 5 runs (7 atoms, 448 k-points): from 5 s (bands at 732 k-points) to 7 s (bands at 320 k-points) on 16 vCPUs (AMD EPYC), summing to 32 s.", "BoltzTraP2, band interpolation and Boltzmann transport, 4 runs (7 atoms): from 13 s (6 bands, 297 irreducible k-points) to 19 s (7 bands, 133 irreducible k-points) on 4 vCPUs (AMD EPYC), summing to 61 s.", "Together these used 14 vCPU-minutes."]}}